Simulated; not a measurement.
{"formula": "ZrTiZn4", "space_group": "Pmmm", "property": "relaxed structure and formation energy", "method": {"name": "r²SCAN", "program": "dft", "known_error": "On alloys and other crystals with few anions or none in our tests, it missed measured formation enthalpies by 0.05 eV per atom and volumes by 1.5% on average. Its competing phases and elements may have used any of our builds. Put on one zero, their energies agreed within 0.13 meV per atom in nine of ten, but about one magnetic run in fifty ended in another state."}, "notes": ["A learned potential took the relaxation's first steps, and DFT finished it. No distortion of lower symmetry was looked for, except any that an order of spins or orbitals brings, so the crystal may be unstable against one.", "The hull is built from a list of measured and predicted phases of these elements, in the same method. Most of those were relaxed by a learned potential and then loosely by DFT, which in a few left the potential's cell as it was.", "In our tests the cohesive energies of 22 transition metals missed by 0.4 eV per atom on average, and a compound carries its elements' errors in proportion.", "The states at the Fermi level are averaged over about 0.1 eV.", "A label such as Zn1 counts that element's sites, in the structure's order.", "The formation energy is relative to ω-Zr (lower in r²SCAN than its usual form), ω-Ti (lower in r²SCAN than its usual form) and hcp Zn.", "r²SCAN can give a metal moments that are too large, or that the real one lacks, and can choose the wrong order."], "structure": {"cell": {"a": 3.024, "b": 4.275, "c": 7.43}, "sites": [["Zr", "1a", 0, 0, 0], ["Ti", "1g", 0, 0.5, 0.5], ["Zn", "2s", 0.5, 0, 0.3389], ["Zn", "2t", 0.5, 0.5, 0.1735]], "relaxed_in": "r²SCAN", "before_relaxation": {"source": "a calculated one from the Alexandria database", "space_group": "Pmmm", "cell": {"a": 3.007, "b": 4.333, "c": 7.534}, "sites": [["Zr", "1a", 0, 0, 0], ["Ti", "1g", 0, 0.5, 0.5], ["Zn", "2s", 0.5, 0, 0.3395], ["Zn", "2t", 0.5, 0.5, 0.1745]]}}, "values": {"formation_energy_eV_per_atom": -0.272, "energy_above_hull_meV_per_atom": 66, "cohesive_energy_eV_per_atom": 2.98, "band_gap_eV": 0.0, "states_at_fermi_level_per_eV_per_atom": 0.64, "unenhanced_sommerfeld_coefficient_mJ_per_K2_per_mol_of_atoms": 1.5, "density_g_per_cm3": 6.93, "volume_Å3_per_atom": 16.01, "magnetic_order": "antiferromagnetic", "kind_of_order_is_decided_in_this_method": true, "net_moment_μB_per_formula_unit": 0.0, "dimensions_of_bonding": 3, "is_polar": false, "nearest_neighbours_Å": {"Zn–Zn": 2.39, "Ti–Zn": 2.86, "Zr–Zn": 2.92}, "neighbours": {"Zr": "12 Zn (8 at 2.92 and 4 at 2.94 Å) and 2 Zr at 3.02 Å", "Ti": "12 Zn (4 at 2.86 and 8 at 2.88 Å) and 2 Ti at 3.02 Å", "Zn1": "5 Zn (1 at 2.39, 2 at 2.47 and 2 at 3.02 Å), 4 Ti at 2.88 Å and 2 Zr at 2.94 Å", "Zn2": "5 Zn (2 at 2.47, 1 at 2.58 and 2 at 3.02 Å), 2 Ti at 2.86 Å and 4 Zr at 2.92 Å"}, "lowest_mixture_of_other_formulas": [{"formula": "Zr3TiZn8", "space_group": "R3m", "share_of_atoms": 0.667, "formation_energy_eV_per_atom": -0.353, "structure_is_from": "the Materials Project"}, {"formula": "TiZn2", "space_group": "P6_3/mmc", "share_of_atoms": 0.333, "formation_energy_eV_per_atom": -0.29, "structure_is_from": "the Materials Project"}], "energy_above_that_mixture_meV_per_atom": 61}, "notes_on_the_results": {"notes": ["The crystal lies 66 meV per atom above another structure of this formula, one from Alexandria in space group F-43m. That structure has a formation energy of −0.337 eV per atom and 15.7 Å³ per atom, and is listed with 6 atoms in its primitive cell. On its own mesh of k-points, that structure's gap is zero in r²SCAN."]}, "run_times": {"relaxation_and_ground_state": ["The learned potential PET-MAD, first guess at the structure, which DFT may not use (6 atoms): 11 s on 4 vCPUs (Intel Xeon).", "r²SCAN single point, 7 runs (6 atoms): from 7 s (448 k-points, light settings) to 33 s (936 k-points, spin-polarised) on 4 vCPUs (Intel Xeon), summing to 2.0 min.", "r²SCAN single point, 7 runs (spin-polarised): from 8 s (12 atoms, 240 k-points, light settings) to 29 s (24 atoms, 112 k-points, light settings) on 16 vCPUs, summing to 1.9 min.", "r²SCAN relaxation, 4 runs (spin-polarised): from 11 s (6 atoms, 392 k-points, 5 steps) to 23 s (12 atoms, 480 k-points, 4 steps) on 16 vCPUs (AMD EPYC), summing to 72 s.", "r²SCAN single point, 4 runs (12 atoms, spin-polarised, light settings): from 20 s (240 k-points) to 41 s (224 k-points) on 16 vCPUs, summing to 2.1 min.", "r²SCAN single point with band energies (12 atoms, 480 k-points, bands at 210 k-points, spin-polarised): 36 s on 16 vCPUs (AMD EPYC).", "Together these used 1.7 vCPU-hours."]}}